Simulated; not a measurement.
{"formula": "Sr2CuCrO3S", "space_group": "P4/nmm", "property": "effective masses", "method": {"name": "r²SCAN without spin–orbit coupling or phonons, as the bare bands' conductivity masses, averaged over each edge's carriers at 300 K", "program": "The DFT code and BoltzTraP2 26.3.1", "known_error": "We have no test on magnets or on bands as narrow as its electrons' and holes', whose masses depend strongly on the functional, and whose real carriers often hop as small polarons."}, "notes": ["A carrier's mass is the harmonic mean over directions.", "The distance to the next band is the least at one k-point, among the states within 0.1 eV of the edge.", "The masses are averaged over magnetic domains.", "The moments are held in their order, which a real crystal may have lost at 300 K. Another order, even of nearly the same energy, can halve or double a heavy mass.", "Values are capped at 50 mₑ. A heavier mass is only rough, and the interpolation's noise can make it far too light.", "The remaining notes are on the crystal's structure and ground state.", "r²SCAN can choose the wrong magnetic order, or give one to a crystal that really has none."], "caution": "Some of these results are doubtful; see the notes after them.", "structure": {"origin_choice": 2, "cell": {"a": 3.901, "c": 15.342}, "sites": [["Sr", "2c", 0.25, 0.25, 0.1855], ["Sr", "2c", 0.25, 0.25, 0.4122], ["Cu", "2a", 0.75, 0.25, 0], ["Cr", "2c", 0.25, 0.25, 0.6945], ["O", "2c", 0.25, 0.25, 0.5719], ["O", "4f", 0.75, 0.25, 0.2895], ["S", "2c", 0.25, 0.25, 0.9087]], "relaxed_in": "r²SCAN", "starting_structure": "a calculated one from the Materials Project"}, "values": {"electron_mass_mₑ": 3.2, "electron_masses_by_direction_mₑ": {"in the ab plane": 3.3, "along c": 3.1}, "electron_density_of_states_mass_mₑ": 4.4, "effective_density_of_conduction_states_at_300_K_per_cm3": 2.3e+20, "distance_to_the_next_conduction_band_of_its_spin_eV": 0.0, "hole_mass_mₑ": 3.9, "hole_masses_by_direction_mₑ": {"in the ab plane": 2.6, "along c": "over 50"}, "hole_density_of_states_mass_mₑ": 6.1, "effective_density_of_valence_states_at_300_K_per_cm3": 3.8e+20, "distance_to_the_next_valence_band_of_its_spin_eV": 0.0}, "ground_state": {"method": "r²SCAN", "program": "dft", "energy_above_hull_meV_per_atom": 25, "magnetic_order": "antiferromagnetic"}, "notes_on_the_results": {"notes": ["Holes: 2.57 mₑ in the ab plane and 1200 along c, with a harmonic mean of 3.85. Their density-of-states mass, with all bands and valleys, is 6.11 mₑ. Two bands of one spin meet at the edge, to within 5 meV.", "HSE06 puts a band edge in another valley, so the masses may differ from these.", "The gap of these bands, 1.75 eV, is well under HSE06's, 2.91, but HSE06 can overstate the gaps of such compounds, so either may be the nearer.", "The magnetic cell is twice as large as the crystal's primitive cell. That folds the bands, so the next band can be the same one, brought from another wavevector.", "The remaining notes are on the crystal's structure and ground state.", "Without a U, the gap in r²SCAN of a compound with moments on an open d shell can be several times too narrow."]}, "run_times": {"this_property": ["r²SCAN single point with band energies, 6 runs (32 atoms, 100 k-points, spin-polarised): from 36 s (bands at 1 k-point) to 2.4 min (bands at 320 k-points) on 16 vCPUs (AMD EPYC), summing to 9.2 min.", "BoltzTraP2, band interpolation and Boltzmann transport (32 atoms, 18 bands, 405 irreducible k-points): 8 s on 4 vCPUs (AMD EPYC).", "Together these used 2.5 vCPU-hours."]}}